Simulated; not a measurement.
{"formula": "Ti2CuSb3", "space_group": "P-4m2", "property": "relaxed structure and formation energy", "method": {"name": "r²SCAN", "program": "dft", "known_error": "On compounds other than oxides and halides in our tests, it missed measured formation enthalpies by 0.06 eV per atom and volumes by 1.6% on average. Its competing phases and elements may have used any of our builds. Put on one zero, their energies agreed within 0.13 meV per atom in nine of ten, but about one magnetic run in fifty ended in another state."}, "notes": ["A learned potential took the relaxation's first steps, and DFT finished it. No distortion of lower symmetry was looked for, except any that an order of spins or orbitals brings, so the crystal may be unstable against one.", "The values with spin–orbit coupling rest on a further run, with no atom moved and the spins started along c. All the others leave it out.", "The hull is built from a list of measured and predicted phases of these elements, in the same method. Most of those were relaxed by a learned potential and then loosely by DFT, which in a few left the potential's cell as it was.", "In our tests the cohesive energies of 22 transition metals missed by 0.4 eV per atom on average, and a compound carries its elements' errors in proportion.", "The states at the Fermi level are averaged over about 0.1 eV.", "A label such as Sb1 counts that element's sites, in the structure's order.", "The formation energy is relative to ω-Ti (lower in r²SCAN than its usual form), fcc Cu and rhombohedral Sb.", "Our list of phases has no other structure of this formula, so none was compared."], "caution": "Some of these results are doubtful; see the notes after them.", "values": {"formation_energy_eV_per_atom": -0.327, "energy_above_hull_meV_per_atom": 71, "cohesive_energy_eV_per_atom": 3.81, "band_gap_eV": 0.0, "states_at_fermi_level_per_eV_per_atom": 0.61, "unenhanced_sommerfeld_coefficient_mJ_per_K2_per_mol_of_atoms": 1.44, "density_g_per_cm3": 7.35, "volume_Å3_per_atom": 19.75, "magnetic_order": "ferromagnetic", "kind_of_order_is_decided_in_this_method": false, "formation_energy_with_spin_orbit_eV_per_atom": -0.325, "band_gap_with_spin_orbit_eV": 0.0, "dimensions_of_bonding": 3, "is_polar": false, "nearest_neighbours_Å": {"Cu–Sb": 2.67, "Ti–Sb": 2.83}, "neighbours": {"Ti": "7 Sb (4 at 2.83, 2 at 2.89 and 1 at 3.00 Å) and 2 Cu at 2.89 Å", "Cu": "4 Sb at 2.67 Å and 4 Ti at 2.89 Å", "Sb1": "4 Cu at 2.67 Å and 4 Ti at 2.89 Å", "Sb2": "5 Ti (4 at 2.83 and 1 at 3.00 Å) and 4 Sb at 3.38 Å"}, "shortest_distances_of_other_pairs_Å": {"Ti–Ti": 3.78, "Cu–Cu": 3.78}, "lowest_mixture_of_other_formulas": [{"formula": "TiSb2", "space_group": "I4/mcm", "share_of_atoms": 0.5, "formation_energy_eV_per_atom": -0.417, "structure_is_from": "the Materials Project"}, {"formula": "TiSb", "space_group": "P6_3/mmc", "share_of_atoms": 0.333, "formation_energy_eV_per_atom": -0.567, "structure_is_from": "the Materials Project"}, {"formula": "Cu", "share_of_atoms": 0.167}], "energy_above_that_mixture_meV_per_atom": 71}, "measured": ["Measured: volume 22.18 Å³/atom (diffraction)."], "structure": {"cell": {"a": 3.782, "c": 8.285}, "sites": [["Ti", "2g", 0, 0.5, 0.2631], ["Cu", "1a", 0, 0, 0], ["Sb", "1b", 0.5, 0.5, 0], ["Sb", "2g", 0, 0.5, 0.6249]], "relaxed_in": "r²SCAN", "before_relaxation": {"source": "a calculated one from the Materials Project", "space_group": "P-4m2", "cell": {"a": 3.808, "c": 8.274}, "sites": [["Ti", "2g", 0, 0.5, 0.2626], ["Cu", "1a", 0, 0, 0], ["Sb", "1b", 0.5, 0.5, 0], ["Sb", "2g", 0, 0.5, 0.6251]]}}, "notes_on_the_results": {"notes": ["Another state ties with parallel spins, which are shown by convention.", "The relaxed crystal is itself among the listed phases, one from the Materials Project, and the Materials Project or the COD lists a sample in its space group.", "The magnetic order is undecided, since the lowest states are too close to rank with confidence. DFT often gives a metal weak moments that the real one lacks, so this one's may not be real.", "Its states at the Fermi level have no value with spin–orbit coupling, since the ground state and the further runs with it and without it don't all have the same net moment, which may or may not be the coupling's doing."]}, "run_times": {"relaxation_and_ground_state": ["r²SCAN single point, 14 runs: from 6 s (6 atoms, 384 k-points, light settings) to 40 s (12 atoms, 256 k-points, spin-polarised, light settings) on 4 vCPUs (AMD EPYC), summing to 3.9 min.", "r²SCAN single point, 3 runs (12 atoms, spin-polarised): from 19 s (392 k-points) to 36 s (192 k-points, light settings) on 16 vCPUs (AMD EPYC), summing to 78 s.", "r²SCAN relaxation, 4 runs (6 atoms): from 9 s (784 k-points, 4 steps) to 16 s (726 k-points, spin-polarised, 4 steps) on 16 vCPUs (AMD EPYC), summing to 48 s.", "r²SCAN single point with band energies (6 atoms, 784 k-points, bands at 186 k-points, spin-polarised): 15 s on 16 vCPUs (AMD EPYC).", "r²SCAN single point with density of states (6 atoms, 144 k-points, 1,152-point k-mesh for the density of states, spin-polarised): 19 s on 4 vCPUs (AMD EPYC).", "r²SCAN+SOC single point with density of states (6 atoms, 144 k-points, 1,152-point k-mesh for the density of states): 80 s on 16 vCPUs (Intel Xeon).", "Together these used 76 vCPU-minutes."]}}